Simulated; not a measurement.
{"molecule": "ZnClI", "what": "The cross section and rate for the ionisation of chloroiodozinc by electrons, with its polarisability, in the gas", "formula": "ClIZn", "about": "Each species is calculated as one molecule in vacuum, in its lowest form found. Molecules are chosen to fill series, and some have never been made.", "series": ["The ions of MClI, in the gas", "The ions of ZnIX, in the gas", "The ions of ZnClX, in the gas", "The ions of ZnCl₂₋ₙIₙ, in the gas"], "method": {"structure": "The lowest form found of the neutral, a singlet, from starts that the learned potential OrbMol-v2 proposed. It was relaxed in ωB97X-D3(BJ), in PySCF.", "cross_section": "The binary-encounter-Bethe (BEB) model of Kim and Rudd (Phys. Rev. A 50, 3954), a formula with no fitted constant, on the binding and kinetic energies of Hartree–Fock orbitals from PySCF 2.15.1. Those are in def2-TZVP. The level with the largest share (93%) of the orbital that ωB97X-D3(BJ)'s ion lacks is moved to ωB97M-V's vertical ionisation energy, as is any that lies above that, and the others keep Hartree–Fock's energies, which are often too deep. The rates depend strongly on those levels, so they're rougher than the peak. It's the total over all the ions that a collision gives, but leaves out excitation followed by autoionisation. Orbitals of like energies are listed together. Atoms beyond Ne have that basis uncontracted, and SBKJC core potentials, after Huo and Kim (Chem. Phys. Lett. 319, 576). Ionisation from those cores is left out.", "on_G₀W₀'s_levels": "The same sum, on ωB97X-D3(BJ)'s orbitals in that basis, with their binding energies from PySCF's G₀W₀ (density-fitted, by analytic continuation), and with no level moved. Each estimates a band of the photoelectron spectrum, without spin–orbit coupling, though beyond about 20 eV a real band often breaks up into satellites. Levels that DFT puts deeper than 40 eV only keep DFT's energies, and are marked so. A level's make-up is Löwdin's, in the free atoms' orbitals.", "dipole_and_polarisability": "ωB97M-V without its VV10 term, in PySCF, with all electrons in x2c-TZVPPall and diffuse functions. The polarisability is the electronic part alone, from the dipole in small static fields."}, "checks_against_measurements": ["On 13 measured peak cross sections of main-group molecules (etchants, CO2 and halides of Si, Ga, Ge and Sn), BEB on Hartree–Fock's levels is off by a mean of 1.54 Å² (20.6%), and it misses the limits that were set beforehand (20% in values, 50% in their differences, and 85% of those with the right sign). Its mean signed error is -9.8%, and its largest is 3.71 Å². Its differences between related molecules are 38% off, and 10 of the 11 that are clearly not zero have the right sign. On those 13, BEB on G₀W₀'s levels is off by 22.7%, and misses the limits too. On 7 more (alcohols, oxides of nitrogen and C2H2), which are too few to judge, the two are off by 12.5% and 20.6%, or 16.1% and 19.5% with a rough value for SiMe4.", "The rates, and the cross sections away from the peak, aren't checked.", "On 240 measured photoelectron bands up to 20 eV, of 50 small closed-shell molecules with no metal (matched in order), G₀W₀ is off by a mean of 0.24 eV (1.6%) and at most 1.0 eV, which passes the limit of 3% that was set beforehand. On 58 measured first bands of closed shells, many with heavy atoms, G₀W₀ is off by a mean of 0.15 eV (1.3%) and at most 0.5 eV, which passes the limit of 3% that was set beforehand. Radicals' aren't checked.", "On 16 measured polarisabilities (of hydrides, halides, three metallocenes and OsO4), ωB97M-V is off by a mean of 0.31 Å³ (3.6%), which passes the limit of 6% that was set beforehand, as do its trends. It had no case like this one, so this counts as unchecked."], "vertical_ionisation_energy_eV": {"ωB97M-V": 10.05, "PBE0-D3(BJ)": 10.0, "r²SCAN-D4": 9.88, "B2GP-PLYP-D3(BJ)": 10.06, "CCSD(T)": 10.09}, "Hartree–Fock_orbitals_[binding_eV,kinetic_eV,electrons]": [[10.6, 15.0, 4, "moved to the ionisation energy"], [12.1, 17.0, 2], [12.5, 24.7, 4], [14.1, 29.6, 2], [23.0, 219.6, 2], [23.7, 301.1, 8], [24.8, 71.9, 2], [29.2, 23.5, 2], [108.2, 151.1, 6], [160.5, 79.1, 2]], "BEB_cross_section_Å²": {"12 eV": 0.757, "15 eV": 2.63, "20 eV": 5.39, "30 eV": 8.47, "50 eV": 10.6, "70 eV": 10.7, "100 eV": 10.1, "200 eV": 7.89, "500 eV": 4.73, "1000 eV": 2.93}, "its_peak": {"eV": 63, "Å²": 10.8}, "BEB_rate_coefficient_for_Maxwellian_electrons_m³_per_s": {"kT = 2 eV": {"value": 4.2e-16, "with_the_methods'_highest_and_lowest_ionisation_energies": [4.1e-16, 4.6e-16]}, "kT = 3 eV": {"value": 3.2e-15, "with_the_methods'_highest_and_lowest_ionisation_energies": [3.2e-15, 3.4e-15]}, "kT = 5 eV": {"value": 1.9e-14, "with_the_methods'_highest_and_lowest_ionisation_energies": [1.9e-14, 2e-14]}, "kT = 10 eV": {"value": 8.9e-14, "with_the_methods'_highest_and_lowest_ionisation_energies": [8.8e-14, 9.1e-14]}}, "on_G₀W₀'s_levels": {"G₀W₀_levels_[binding_eV,kinetic_eV,electrons,make-up]": [[10.3, 18.1, 4, "95% I 5p"], [11.9, 18.5, 2, "67% I 5p, 24% Cl 3p"], [11.9, 26.5, 4, "95% Cl 3p"], [13.5, 39.8, 2, "57% Cl 3p, 22% Zn 4s"], [18.5, 267.6, 2, "88% Zn 3d"], [18.7, 301.0, 8, "99% Zn 3d"], [21.4, 17.1, 2, "90% I 5s"], [24.9, 19.2, 2, "91% Cl 3s"], [92.3, 150.4, 6, "100% Zn 3p", "DFT's"], [139.6, 78.7, 2, "100% Zn 3s", "DFT's"]], "BEB_cross_section_Å²": {"12 eV": 0.585, "15 eV": 2.53, "20 eV": 5.25, "30 eV": 8.69, "50 eV": 11.1, "70 eV": 11.3, "100 eV": 10.8, "200 eV": 8.52, "500 eV": 5.16, "1000 eV": 3.22}, "its_peak": {"eV": 66, "Å²": 11.4}, "BEB_rate_coefficient_for_Maxwellian_electrons_m³_per_s": {"kT = 2 eV": 3.7e-16, "kT = 3 eV": 3e-15, "kT = 5 eV": 1.9e-14, "kT = 10 eV": 9e-14}, "agreement": "Its first level, at 10.33 eV, is within 1% of ωB97M-V's vertical ionisation energy without its spin–orbit shift. Its peak is 6% above that on Hartree–Fock's levels, and its rate at kT = 3 eV is 6% below theirs."}, "in_ωB97M-V": {"dipole_moment_D": 0.83, "mean_polarisability_Å³": 10.9}, "atoms_in_ωB97X-D3(BJ)_Å": "Zn 0.000 0.000 0.000; Cl 1.957 -0.177 0.717; I -2.235 0.203 -0.821", "run_times": ["ωB97X-D3(BJ) relaxations of a neutral species, with its vibrations, and its single points in four functionals and with spin–orbit coupling, and its ions at that structure, its Hartree–Fock orbitals and its dipole in small fields, in PySCF (3 atoms): 181 s on 4 vCPUs (AMD EPYC).", "ωB97X-D3(BJ) single points of a neutral and its cation, with the neutral's Hartree–Fock orbitals and G0W0 levels, in PySCF (3 atoms): 26 s on 4 vCPUs (AMD EPYC)."]}